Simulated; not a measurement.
{"formula": "Hf3TiSb2", "space_group": "Immm", "property": "surface energy and work function", "of": {"face": "(0 1 1)", "terminations": ["half a plane of Sb, with Ti at 0.56 Å beneath it as cut", "half a plane of Sb, with Hf at 0.77 Å beneath it as cut"]}, "method": {"name": "r²SCAN on a slab", "program": "dft", "known_error": "In our r²SCAN tests on four faces of Fe and Ni, work functions were 0.25 to 1.0 eV too low, and Fe's mean surface energy matched measurement; other magnets' are untested."}, "notes": ["The slab was started in the crystal's magnetic order, and no other was tried at the face.", "The surface stress is rough: in our test on one face of a metal, it went from 0.8 to 1.9 N/m with the mesh and the thickness.", "The moments are sizes, for each element's outermost atoms, however deep those lie. Each is within a sphere whose radius is about 0.4 of its atom's shortest bond, so a change in that bond at the face changes the value by that alone.", "The cut leaves half of one plane on each side, and a face that ends in a whole plane can have very different values.", "The cut breaks 20.9 Hf–Sb (2.90 to 2.97 Å), 12.9 Hf–Ti (2.88 to 3.39 Å), 6.4 Hf–Hf (3.70 to 3.72 Å) and 3.2 Ti–Sb (2.87 Å) bonds per nm², for the two new faces together.", "The slab's two sides differ, so its energy and stress are their means, and any pair of numbers is in the order of the terminations.", "The slab is bare and stoichiometric. A learned potential (PET-OMat) chose its cut and starting positions, from which r²SCAN relaxed it, with its middle held. A reconstruction may have been missed, and no other thickness was tried.", "The values leave out spin–orbit coupling."], "caution": "Some of these results are doubtful; see the notes after them.", "values": {"mean_surface_energy_J_per_m2": 1.6, "work_function_eV": [3.99, 4.14], "mean_tensile_surface_stress_averaged_over_directions_N_per_m": 2.3, "outer_atoms_move_out_from_slab_middle_A": [{"Sb": -0.02}, {"Sb": -0.05}], "moment_within_spheres_of_topmost_atoms_μB": [{"Ti": 1.23}, {"Ti": 0.68}], "their_moment_within_spheres_in_the_crystal_μB": [{"Ti": 0.76}, {"Ti": 0.76}]}, "structure": {"cell": {"a": 3.912, "b": 4.217, "c": 15.302}, "sites": [["Hf", "2a", 0, 0, 0], ["Hf", "4j", 0.5, 0, 0.1735], ["Ti", "2c", 0.5, 0.5, 0], ["Sb", "4j", 0.5, 0, 0.3628]], "relaxed_in": "r²SCAN", "starting_structure": "a calculated one from the Alexandria database", "slab": {"atoms": 36, "thickness_A": 12.2, "surface_cell": {"a": 7.83, "b": 8.17, "gamma": 76.2}}}, "ground_state": {"method": "r²SCAN", "program": "dft", "energy_above_hull_meV_per_atom": 4, "magnetic_order": "antiferromagnetic"}, "notes_on_the_results": {"notes": ["Another cut of this face gives 1.68 J/m², as the mean of its two sides.", "Another cut of this face, which the learned potential puts about as low or lower, wasn't calculated to the end or failed a check.", "The remaining notes are on the crystal's structure and ground state.", "Only some starts reach its moments, and DFT often gives such a metal moments that the real one lacks, so this one's may not be real."]}, "run_times": {"this_property": ["The learned potential PET-OMat, first guess at the structure, which DFT may not use (12 atoms): 14 s on 4 vCPUs (AMD EPYC).", "The learned potential PET-OMat, screening and relaxations of candidate slabs, 3 runs (at most 96 atoms): from 68 s (1 face) to 4.0 min (12 faces) on 16 vCPUs (AMD EPYC), summing to 6.4 min.", "r²SCAN relaxation in a fixed cell, 7 runs (spin-polarised, cell with vacuum): from 3.8 min (24 atoms, 45 k-points, 4 steps) to 35 min (36 atoms, 25 k-points, 10 steps) on 16 vCPUs (Intel Xeon), summing to 2.2 h.", "r²SCAN single point, 11 runs (spin-polarised): from 1.7 min (24 atoms, 91 k-points, cell with vacuum) to 21 min (48 atoms, 49 k-points, cell with vacuum) on 16 vCPUs (Intel Xeon), summing to 1.9 h.", "Together these used 67 vCPU-hours.", "These runs were for 7 cuts of its faces together."]}}